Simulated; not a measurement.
{"formula": "Ba(BF4)(PF6)", "space_group": "P-62m", "property": "shifts of the vibrations at Γ with pressure", "method": {"name": "harmonic modes at Γ, from force constants by perturbation theory in r²SCAN, in cells with 2% less and more volume, with the shape and atoms relaxed", "program": "The DFT code, with our own scripts for the modes and their slopes", "known_error": "In our tests on 14 insulators without moments, half of 62 measured slopes, all under 10 cm⁻¹ per GPa, were met within 0.4, and nine in ten within 1.1."}, "notes": ["A Grüneisen parameter is −d ln ν/d ln V, and a slope is that times the frequency over the bulk modulus, both at zero pressure and 0 K.", "A line whose frequency is imaginary or zero is given no shift.", "Under 50 cm⁻¹ neither a Grüneisen parameter nor a slope counts as a value, since a small error in the forces can change them much.", "In our tests, two codes' Grüneisen parameters differed by up to 0.15 for lines above 170 cm⁻¹, and mostly by up to 0.4 for those from 90 to 150, and none under 90 was compared. For a line near 90 cm⁻¹ that pressure softens fast, they were −5.9 and −4.4.", "Polar modes are taken at their transverse frequencies.", "A negative frequency is an imaginary one.", "The remaining notes are on the crystal's structure and ground state.", "The gap of a halide in r²SCAN is typically 25 to 35% too narrow, by our tests."], "caution": "Some of these results are doubtful; see the notes after them.", "structure": {"cell": {"a": 10.407, "c": 6.171}, "sites": [["Ba", "1a", 0, 0, 0], ["Ba", "2d", "1/3", "2/3", 0.5], ["B", "3g", 0.2486, 0, 0.5], ["P", "3f", 0.5623, 0, 0], ["F", "3f", 0.4098, 0, 0], ["F", "3f", 0.7174, 0, 0], ["F", "6i", 0.1717, 0, 0.3148], ["F", "6k", 0.1264, 0.39, 0.5], ["F", "12l", 0.1276, 0.6276, 0.1861]], "relaxed_in": "r²SCAN", "starting_structure": "a calculated one from the Materials Project"}, "values": {"highest_mode_slope_cm-1_per_GPa": null, "highest_mode_gruneisen_parameter": null, "least_gruneisen_parameter_of_modes_from_50_cm-1": null, "modes": [{"frequency_cm-1": -38, "symmetry": "A2′", "allowed_in": "neither Raman nor infrared", "gruneisen_parameter": null, "slope_cm-1_per_GPa": null, "kinetic_energy_and_motion": "F 99%; turns BF₄ groups"}, {"frequency_cm-1": -28, "symmetry": "E″", "allowed_in": "Raman", "gruneisen_parameter": null, "slope_cm-1_per_GPa": null, "kinetic_energy_and_motion": "F 100%; turns PF₆ groups"}, {"frequency_cm-1": 15, "symmetry": "E″", "allowed_in": "Raman", "gruneisen_parameter": null, "slope_cm-1_per_GPa": null, "kinetic_energy_and_motion": "F 100%; turns PF₆ groups"}, {"frequency_cm-1": 16, "symmetry": "A1″", "allowed_in": "neither Raman nor infrared", "gruneisen_parameter": null, "slope_cm-1_per_GPa": null, "kinetic_energy_and_motion": "F 99%; turns PF₆ groups"}, {"frequency_cm-1": 34, "symmetry": "E′", "allowed_in": "Raman and infrared", "gruneisen_parameter": null, "slope_cm-1_per_GPa": null, "kinetic_energy_and_motion": "F 96%; turns BF₄ groups"}, {"frequency_cm-1": 46, "symmetry": "A2″", "allowed_in": "infrared", "gruneisen_parameter": null, "slope_cm-1_per_GPa": null, "kinetic_energy_and_motion": "F 83%, Ba 16%; turns PF₆ groups"}, {"frequency_cm-1": 47, "symmetry": "A1″", "allowed_in": "neither Raman nor infrared", "gruneisen_parameter": null, "slope_cm-1_per_GPa": null, "kinetic_energy_and_motion": "F 100%; turns BF₄ groups"}, {"frequency_cm-1": 48, "symmetry": "E′", "allowed_in": "Raman and infrared", "gruneisen_parameter": null, "slope_cm-1_per_GPa": null, "kinetic_energy_and_motion": "F 96%; turns PF₆ groups"}, {"frequency_cm-1": 52, "symmetry": "A2″", "allowed_in": "infrared", "gruneisen_parameter": null, "slope_cm-1_per_GPa": null, "kinetic_energy_and_motion": "F 61%, Ba 31%"}, {"frequency_cm-1": 53, "symmetry": "E″", "allowed_in": "Raman", "gruneisen_parameter": null, "slope_cm-1_per_GPa": null, "kinetic_energy_and_motion": "F 98%"}, {"frequency_cm-1": 57, "symmetry": "A1′", "allowed_in": "Raman", "gruneisen_parameter": null, "slope_cm-1_per_GPa": null, "kinetic_energy_and_motion": "F 79%, P 20%; shifts PF₆ groups"}, {"frequency_cm-1": 61, "symmetry": "E′", "allowed_in": "Raman and infrared", "gruneisen_parameter": null, "slope_cm-1_per_GPa": null, "kinetic_energy_and_motion": "F 69%, Ba 17%; shifts PF₆ groups"}, {"frequency_cm-1": 63, "symmetry": "A2′", "allowed_in": "neither Raman nor infrared", "gruneisen_parameter": null, "slope_cm-1_per_GPa": null, "kinetic_energy_and_motion": "F 95%"}, {"frequency_cm-1": 71, "symmetry": "E″", "allowed_in": "Raman", "gruneisen_parameter": null, "slope_cm-1_per_GPa": null, "kinetic_energy_and_motion": "F 99%; turns BF₄ groups"}, {"frequency_cm-1": 72, "symmetry": "E′", "allowed_in": "Raman and infrared", "gruneisen_parameter": null, "slope_cm-1_per_GPa": null, "kinetic_energy_and_motion": "F 54%, Ba 35%"}, {"frequency_cm-1": 81, "symmetry": "A2′", "allowed_in": "neither Raman nor infrared", "gruneisen_parameter": null, "slope_cm-1_per_GPa": null, "kinetic_energy_and_motion": "F 87%; shifts PF₆ groups"}, {"frequency_cm-1": 82, "symmetry": "E″", "allowed_in": "Raman", "gruneisen_parameter": null, "slope_cm-1_per_GPa": null, "kinetic_energy_and_motion": "F 83%, P 17%; shifts PF₆ groups"}, {"frequency_cm-1": 82, "symmetry": "A2″", "allowed_in": "infrared", "gruneisen_parameter": null, "slope_cm-1_per_GPa": null, "kinetic_energy_and_motion": "F 93%; turns BF₄ groups"}, {"frequency_cm-1": 85, "symmetry": "E′", "allowed_in": "Raman and infrared", "gruneisen_parameter": null, "slope_cm-1_per_GPa": null, "kinetic_energy_and_motion": "F 59%, Ba 30%"}, {"frequency_cm-1": 89, "symmetry": "A1″", "allowed_in": "neither Raman nor infrared", "gruneisen_parameter": null, "slope_cm-1_per_GPa": null, "kinetic_energy_and_motion": "Ba 99%"}, {"frequency_cm-1": 106, "symmetry": "E″", "allowed_in": "Raman", "gruneisen_parameter": null, "slope_cm-1_per_GPa": null, "kinetic_energy_and_motion": "F 91%; shifts BF₄ groups"}, {"frequency_cm-1": 110, "symmetry": "E′", "allowed_in": "Raman and infrared", "gruneisen_parameter": null, "slope_cm-1_per_GPa": null, "kinetic_energy_and_motion": "Ba 84%"}, {"frequency_cm-1": 112, "symmetry": "A2″", "allowed_in": "infrared", "gruneisen_parameter": null, "slope_cm-1_per_GPa": null, "kinetic_energy_and_motion": "Ba 52%, F 42%"}, {"frequency_cm-1": 113, "symmetry": "A2′", "allowed_in": "neither Raman nor infrared", "gruneisen_parameter": null, "slope_cm-1_per_GPa": null, "kinetic_energy_and_motion": "F 87%; shifts BF₄ groups"}, {"frequency_cm-1": 141, "symmetry": "E′", "allowed_in": "Raman and infrared", "gruneisen_parameter": null, "slope_cm-1_per_GPa": null, "kinetic_energy_and_motion": "Ba 52%, F 44%"}, {"frequency_cm-1": 147, "symmetry": "A2″", "allowed_in": "infrared", "gruneisen_parameter": null, "slope_cm-1_per_GPa": null, "kinetic_energy_and_motion": "Ba 56%, F 41%"}, {"frequency_cm-1": 151, "symmetry": "A1′", "allowed_in": "Raman", "gruneisen_parameter": null, "slope_cm-1_per_GPa": null, "kinetic_energy_and_motion": "F 89%; shifts BF₄ groups"}, {"frequency_cm-1": 152, "symmetry": "E′", "allowed_in": "Raman and infrared", "gruneisen_parameter": null, "slope_cm-1_per_GPa": null, "kinetic_energy_and_motion": "F 56%, Ba 39%; shifts BF₄ groups"}, {"frequency_cm-1": 294, "symmetry": "E″", "allowed_in": "Raman", "gruneisen_parameter": null, "slope_cm-1_per_GPa": null, "kinetic_energy_and_motion": "F 100%; bends PF₆ groups"}, {"frequency_cm-1": 295, "symmetry": "A2″", "allowed_in": "infrared", "gruneisen_parameter": null, "slope_cm-1_per_GPa": null, "kinetic_energy_and_motion": "F 100%; bends PF₆ groups"}, {"frequency_cm-1": 296, "symmetry": "E′", "allowed_in": "Raman and infrared", "gruneisen_parameter": null, "slope_cm-1_per_GPa": null, "kinetic_energy_and_motion": "F 100%; bends PF₆ groups"}, {"frequency_cm-1": 297, "symmetry": "A2′", "allowed_in": "neither Raman nor infrared", "gruneisen_parameter": null, "slope_cm-1_per_GPa": null, "kinetic_energy_and_motion": "F 100%; bends PF₆ groups"}, {"frequency_cm-1": 307, "symmetry": "A1″", "allowed_in": "neither Raman nor infrared", "gruneisen_parameter": null, "slope_cm-1_per_GPa": null, "kinetic_energy_and_motion": "F 100%; bends PF₆ groups"}, {"frequency_cm-1": 307, "symmetry": "E″", "allowed_in": "Raman", "gruneisen_parameter": null, "slope_cm-1_per_GPa": null, "kinetic_energy_and_motion": "F 100%; bends PF₆ groups"}, {"frequency_cm-1": 339, "symmetry": "A1″", "allowed_in": "neither Raman nor infrared", "gruneisen_parameter": null, "slope_cm-1_per_GPa": null, "kinetic_energy_and_motion": "F 100%; bends BF₄ groups"}, {"frequency_cm-1": 341, "symmetry": "E″", "allowed_in": "Raman", "gruneisen_parameter": null, "slope_cm-1_per_GPa": null, "kinetic_energy_and_motion": "F 100%; bends BF₄ groups"}, {"frequency_cm-1": 343, "symmetry": "E′", "allowed_in": "Raman and infrared", "gruneisen_parameter": null, "slope_cm-1_per_GPa": null, "kinetic_energy_and_motion": "F 100%; bends BF₄ groups"}, {"frequency_cm-1": 347, "symmetry": "A1′", "allowed_in": "Raman", "gruneisen_parameter": null, "slope_cm-1_per_GPa": null, "kinetic_energy_and_motion": "F 100%; bends BF₄ groups"}, {"frequency_cm-1": 442, "symmetry": "E′", "allowed_in": "Raman and infrared", "gruneisen_parameter": null, "slope_cm-1_per_GPa": null, "kinetic_energy_and_motion": "F 100%; bends PF₆ groups"}, {"frequency_cm-1": 444, "symmetry": "A1′", "allowed_in": "Raman", "gruneisen_parameter": null, "slope_cm-1_per_GPa": null, "kinetic_energy_and_motion": "F 100%; bends PF₆ groups"}, {"frequency_cm-1": 461, "symmetry": "A2″", "allowed_in": "infrared", "gruneisen_parameter": null, "slope_cm-1_per_GPa": null, "kinetic_energy_and_motion": "F 100%; bends PF₆ groups"}, {"frequency_cm-1": 461, "symmetry": "E″", "allowed_in": "Raman", "gruneisen_parameter": null, "slope_cm-1_per_GPa": null, "kinetic_energy_and_motion": "F 100%; bends PF₆ groups"}, {"frequency_cm-1": 461, "symmetry": "A2′", "allowed_in": "neither Raman nor infrared", "gruneisen_parameter": null, "slope_cm-1_per_GPa": null, "kinetic_energy_and_motion": "F 100%; bends PF₆ groups"}, {"frequency_cm-1": 462, "symmetry": "E′", "allowed_in": "Raman and infrared", "gruneisen_parameter": null, "slope_cm-1_per_GPa": null, "kinetic_energy_and_motion": "F 100%; bends PF₆ groups"}, {"frequency_cm-1": 525, "symmetry": "E′", "allowed_in": "Raman and infrared", "gruneisen_parameter": null, "slope_cm-1_per_GPa": null, "kinetic_energy_and_motion": "F 90%; bends BF₄ groups"}, {"frequency_cm-1": 525, "symmetry": "E″", "allowed_in": "Raman", "gruneisen_parameter": null, "slope_cm-1_per_GPa": null, "kinetic_energy_and_motion": "F 92%; bends BF₄ groups"}, {"frequency_cm-1": 527, "symmetry": "A2″", "allowed_in": "infrared", "gruneisen_parameter": null, "slope_cm-1_per_GPa": null, "kinetic_energy_and_motion": "F 90%; bends BF₄ groups"}, {"frequency_cm-1": 528, "symmetry": "A1′", "allowed_in": "Raman", "gruneisen_parameter": null, "slope_cm-1_per_GPa": null, "kinetic_energy_and_motion": "F 90%; bends BF₄ groups"}, {"frequency_cm-1": 532, "symmetry": "A2′", "allowed_in": "neither Raman nor infrared", "gruneisen_parameter": null, "slope_cm-1_per_GPa": null, "kinetic_energy_and_motion": "F 90%; bends BF₄ groups"}, {"frequency_cm-1": 533, "symmetry": "E′", "allowed_in": "Raman and infrared", "gruneisen_parameter": null, "slope_cm-1_per_GPa": null, "kinetic_energy_and_motion": "F 90%; bends BF₄ groups"}, {"frequency_cm-1": 534, "symmetry": "E″", "allowed_in": "Raman", "gruneisen_parameter": null, "slope_cm-1_per_GPa": null, "kinetic_energy_and_motion": "F 99%; stretches P–F antisymmetrically"}, {"frequency_cm-1": 539, "symmetry": "A1′", "allowed_in": "Raman", "gruneisen_parameter": null, "slope_cm-1_per_GPa": null, "kinetic_energy_and_motion": "F 81%, P 18%; bends PF₆ groups"}, {"frequency_cm-1": 539, "symmetry": "A1″", "allowed_in": "neither Raman nor infrared", "gruneisen_parameter": null, "slope_cm-1_per_GPa": null, "kinetic_energy_and_motion": "F 100%; stretches P–F antisymmetrically"}, {"frequency_cm-1": 542, "symmetry": "E′", "allowed_in": "Raman and infrared", "gruneisen_parameter": null, "slope_cm-1_per_GPa": null, "kinetic_energy_and_motion": "F 82%, P 17%; bends PF₆ groups"}, {"frequency_cm-1": 550, "symmetry": "E″", "allowed_in": "Raman", "gruneisen_parameter": null, "slope_cm-1_per_GPa": null, "kinetic_energy_and_motion": "F 80%, P 19%; bends PF₆ groups"}, {"frequency_cm-1": 552, "symmetry": "A2″", "allowed_in": "infrared", "gruneisen_parameter": null, "slope_cm-1_per_GPa": null, "kinetic_energy_and_motion": "F 82%, P 18%; bends PF₆ groups"}, {"frequency_cm-1": 552, "symmetry": "E′", "allowed_in": "Raman and infrared", "gruneisen_parameter": null, "slope_cm-1_per_GPa": null, "kinetic_energy_and_motion": "F 82%, P 18%; bends PF₆ groups"}, {"frequency_cm-1": 558, "symmetry": "A2′", "allowed_in": "neither Raman nor infrared", "gruneisen_parameter": null, "slope_cm-1_per_GPa": null, "kinetic_energy_and_motion": "F 84%, P 16%; bends PF₆ groups"}, {"frequency_cm-1": 558, "symmetry": "E′", "allowed_in": "Raman and infrared", "gruneisen_parameter": null, "slope_cm-1_per_GPa": null, "kinetic_energy_and_motion": "F 98%; stretches P–F antisymmetrically"}, {"frequency_cm-1": 574, "symmetry": "A1′", "allowed_in": "Raman", "gruneisen_parameter": null, "slope_cm-1_per_GPa": null, "kinetic_energy_and_motion": "F 98%; stretches P–F antisymmetrically"}, {"frequency_cm-1": 735, "symmetry": "E′", "allowed_in": "Raman and infrared", "gruneisen_parameter": null, "slope_cm-1_per_GPa": null, "kinetic_energy_and_motion": "F 99%; stretches P–F symmetrically"}, {"frequency_cm-1": 736, "symmetry": "A1′", "allowed_in": "Raman", "gruneisen_parameter": null, "slope_cm-1_per_GPa": null, "kinetic_energy_and_motion": "F 99%; stretches P–F symmetrically"}, {"frequency_cm-1": 778, "symmetry": "E″", "allowed_in": "Raman", "gruneisen_parameter": null, "slope_cm-1_per_GPa": null, "kinetic_energy_and_motion": "P 61%, F 39%; stretches P–F antisymmetrically"}, {"frequency_cm-1": 780, "symmetry": "E′", "allowed_in": "Raman and infrared", "gruneisen_parameter": null, "slope_cm-1_per_GPa": null, "kinetic_energy_and_motion": "P 61%, F 39%; stretches P–F antisymmetrically"}, {"frequency_cm-1": 790, "symmetry": "A2″", "allowed_in": "infrared", "gruneisen_parameter": null, "slope_cm-1_per_GPa": null, "kinetic_energy_and_motion": "P 62%, F 37%; stretches P–F antisymmetrically"}, {"frequency_cm-1": 801, "symmetry": "E′", "allowed_in": "Raman and infrared", "gruneisen_parameter": null, "slope_cm-1_per_GPa": null, "kinetic_energy_and_motion": "F 99%; stretches B–F symmetrically"}, {"frequency_cm-1": 804, "symmetry": "A1′", "allowed_in": "Raman", "gruneisen_parameter": null, "slope_cm-1_per_GPa": null, "kinetic_energy_and_motion": "F 100%; stretches B–F symmetrically"}, {"frequency_cm-1": 835, "symmetry": "A2′", "allowed_in": "neither Raman nor infrared", "gruneisen_parameter": null, "slope_cm-1_per_GPa": null, "kinetic_energy_and_motion": "P 59%, F 35%; stretches P–F antisymmetrically"}, {"frequency_cm-1": 863, "symmetry": "A1′", "allowed_in": "Raman", "gruneisen_parameter": null, "slope_cm-1_per_GPa": null, "kinetic_energy_and_motion": "P 57%, F 42%; stretches P–F antisymmetrically"}, {"frequency_cm-1": 885, "symmetry": "E′", "allowed_in": "Raman and infrared", "gruneisen_parameter": null, "slope_cm-1_per_GPa": null, "kinetic_energy_and_motion": "P 59%, F 41%; stretches P–F antisymmetrically"}, {"frequency_cm-1": 1045, "symmetry": "E′", "allowed_in": "Raman and infrared", "gruneisen_parameter": null, "slope_cm-1_per_GPa": null, "kinetic_energy_and_motion": "B 80%, F 19%; stretches B–F antisymmetrically"}, {"frequency_cm-1": 1056, "symmetry": "E″", "allowed_in": "Raman", "gruneisen_parameter": null, "slope_cm-1_per_GPa": null, "kinetic_energy_and_motion": "B 80%, F 20%; stretches B–F antisymmetrically"}, {"frequency_cm-1": 1057, "symmetry": "E′", "allowed_in": "Raman and infrared", "gruneisen_parameter": null, "slope_cm-1_per_GPa": null, "kinetic_energy_and_motion": "B 81%, F 19%; stretches B–F antisymmetrically"}, {"frequency_cm-1": 1077, "symmetry": "A2″", "allowed_in": "infrared", "gruneisen_parameter": null, "slope_cm-1_per_GPa": null, "kinetic_energy_and_motion": "B 80%, F 20%; stretches B–F antisymmetrically"}, {"frequency_cm-1": 1080, "symmetry": "A2′", "allowed_in": "neither Raman nor infrared", "gruneisen_parameter": null, "slope_cm-1_per_GPa": null, "kinetic_energy_and_motion": "B 74%, F 22%; stretches B–F antisymmetrically"}, {"frequency_cm-1": 1122, "symmetry": "A1′", "allowed_in": "Raman", "gruneisen_parameter": null, "slope_cm-1_per_GPa": null, "kinetic_energy_and_motion": "B 78%, F 21%; stretches B–F antisymmetrically"}], "bulk_modulus_GPa": 39, "percent_change_of_axes_for_1_percent_of_volume": {"a": 0.4, "c": 0.2}}, "ground_state": {"method": "r²SCAN", "program": "dft", "energy_above_hull_meV_per_atom": 0, "magnetic_order": "none"}, "notes_on_the_results": {"notes": ["Those differ slightly, which adds to the error of any difference between the runs, and can by itself fail a check.", "The lines at 15, 16 and 34 cm⁻¹ would turn imaginary within the range of volume, so their slopes hold only close to the relaxed crystal.", "An imaginary frequency means that in r²SCAN the crystal would distort along that vibration. Moving the atoms along the vibration at 38i cm⁻¹ would lower the space group to P-6.", "No shift counts as a value, since the structure is unstable as calculated.", "Its harmonic spectrum, by frozen waves, has a mode of 40i cm⁻¹ at L, so the crystal may distort at 0 K, and all of this is for the undistorted structure."]}, "run_times": {"this_property": ["r²SCAN relaxation in a fixed cell, 5 runs (39 atoms, 96 k-points): from 34 s (2 steps) to 52 s (4 steps) on 16 vCPUs (AMD EPYC), summing to 3.7 min.", "r²SCAN DFPT Γ-point phonons with their ground state (39 atoms, 36 k-points): 26 min on 16 vCPUs (Intel Xeon).", "r²SCAN DFPT Γ-point phonons with their ground state, 2 runs (39 atoms, 36 k-points): 77 s to 2.1 min each on 16 vCPUs.", "Together these used 8.8 vCPU-hours."]}}